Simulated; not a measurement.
{"formula": "TiF4", "space_group": "Pnma", "property": "point defect", "of": {"defect": "Ga on Ti's site", "site": ["Ti", "4c", 0.0983, 0.25, 0.5522]}, "method": {"name": "r²SCAN+rVV10 supercell at one k-point, searched from several starting structures in PBEsol, corrected for its size, and set against HSE06's band edges", "program": "VASP 6.6.1, with our DFT code for the band edges and the permittivity, and pydefect 0.10.1 for the correction", "known_error": "Twenty-four acceptors' levels were 0.26 eV from measured ones on average, and mostly too deep; formation energies were 0.5 eV off for Schottky and Frenkel pairs, nearly all in halides, and a like calculation of neutral oxygen vacancies was 0.8 eV off."}, "notes": ["Charges from +1 to −1 were calculated, in a supercell of 180 atoms whose images lie 9.4 Å apart. There, at one mean-value k-point, away from Γ, VASP relaxed 13 defect structures with PBEsol, and then, with r²SCAN+rVV10, the best at each charge that the defect held. A relaxation stops, often at its first step in the second functional, once it is predicted to gain under 4 meV more in the first or 8 meV in the second, and that gain is counted. One that runs out of steps may have up to 50 meV left. The size correction (after Kumagai and Oba) uses a static permittivity of 5 to 22 by axis. Of three sites it is on the one that is lowest at a charge of −1, by 0.05 and 0.17 eV in PBEsol. Its other charges were started only there, and on another site its levels may differ.", "No charge more negative than −1 was calculated, so any level at which this Ga takes electrons into its own s shell is missing. This Ga has no valence electron left to give once the defect's charge is −1, so at +1 the further holes are on the host's atoms. Only the nearest neighbours are listed, so longer bonds may be left out.", "The remaining notes are on the crystal's structure and ground state.", "A real form can lie above another if it is made at high pressure or temperature. DFT can also misrank two forms, as r²SCAN puts rutile above anatase, and hcp Co above bcc.", "The gap of a halide in r²SCAN+rVV10 is typically 25 to 35% too narrow, by our tests."], "caution": "Some of these results are doubtful; see the notes after them.", "structure": {"cell": {"a": 22.131, "b": 3.859, "c": 9.401}, "sites": [["Ti", "4c", 0.0732, 0.25, 0.1434], ["Ti", "4c", 0.0983, 0.25, 0.5522], ["Ti", "4c", 0.2366, 0.25, 0.297], ["F", "4c", 0.0242, 0.25, 0.6169], ["F", "4c", 0.0694, 0.25, 0.3549], ["F", "4c", 0.0895, 0.25, 0.9633], ["F", "4c", 0.1386, 0.25, 0.7114], ["F", "4c", 0.1606, 0.25, 0.1847], ["F", "4c", 0.1769, 0.25, 0.4511], ["F", "4c", 0.2715, 0.25, 0.7992], ["F", "4c", 0.2753, 0.25, 0.1348], ["F", "4c", 0.296, 0.25, 0.4189], ["F", "4c", 0.3997, 0.25, 0.0345], ["F", "4c", 0.4218, 0.25, 0.6605], ["F", "4c", 0.4943, 0.25, 0.365]], "relaxed_in": "r²SCAN+rVV10", "starting_structure": "a calculated one from the Materials Project"}, "values": {"stable_charges": null, "transition_levels": null, "formation_energy_with_fermi_level_at_valence_band_top_eV": null, "formation_energy_with_fermi_level_in_mid_gap_eV": null}, "ground_state": {"method": "r²SCAN+rVV10", "program": "our DFT code", "energy_above_hull_meV_per_atom": 9, "magnetic_order": "none"}, "notes_on_the_results": {"notes": ["The band edges are HSE06's, by our DFT code, 6.5 eV apart. Aligned by the mean electrostatic potential, HSE06's valence-band top lies 1.03 eV below r²SCAN+rVV10's, and its conduction-band bottom 0.65 eV above r²SCAN+rVV10's, whose gap is 4.78 eV with the supercell's settings. Unless it is said below, a deep level stays put while those edges move, so its depth changes by that edge's shift.", "The defect's levels aren't settled, since at a charge of −1 a run didn't finish or didn't settle.", "The study goes on without counting those runs of the defect, so none of the numbers below is settled. As the Fermi level rises through the gap, the defect's charge goes from +1 to 0, then −1. (+1/0) lies 1.06 eV above the valence-band top and 5.40 eV below the conduction-band bottom. (0/−1) lies 2.61 eV above the valence-band top and 3.84 eV below the conduction-band bottom.", "At a charge of −1, it has 6 F at 1.77 to 2.02 Å, where Ti had 6 F at 1.74 to 1.98 Å. At a charge of 0, with one unpaired electron and 96% of the atoms' spin on two F, it has 6 F at 1.84 to 1.94 Å, where Ti had 6 F at 1.74 to 1.98 Å, and lies 0.3 Å off the site. At a charge of +1, it has 5 F at 1.82 to 2.01 Å, where Ti had 6 F at 1.74 to 1.98 Å (of which 2 F are now 2.29 to 2.61 Å away), and lies 1.0 Å off the site, and one F atom has moved 1.1 Å off its site, and two F have formed a bond of 1.42 Å.", "Formation energy, not settled: 1.32 eV with the Fermi level in mid-gap (0.87 eV at the valence-band top and −1.91 eV at the conduction-band bottom), under the conditions of growth that favour the defect most, with chemical potentials, counted from the elements at 0 K, of −8.51 eV for Ga and −13.87 eV for Ti, in equilibrium with F₂ gas at 1000 K and 1 bar and solid GaF₃ from the Materials Project. Where the energy is below zero, the defect would form until it had moved the Fermi level.", "At a charge of 0 the defect can capture an electron from the conduction-band bottom, which frees 3.84 eV. Its luminescence isn't settled, since the run at a charge of −1 with the atoms held didn't finish.", "At a charge of −1 at least one starting structure didn't settle, or rearranged the whole cell, and is left out.", "The remaining notes are on the crystal's structure and ground state.", "The crystal lies 9 meV per atom above another structure of this formula, one from our own calculations in space group P-42_1m."]}, "run_times": {"this_property": ["Our DFT code, r²SCAN single point (60 atoms, 12 k-points): 35 s on 4 vCPUs (AMD EPYC).", "Our DFT code, r²SCAN single point (60 atoms, 48 k-points): 28 s on 16 vCPUs (AMD EPYC).", "Our DFT code, r²SCAN single point with band energies, 3 runs (60 atoms, 12 k-points): from 11 s (bands at 6 k-points) to 40 s (bands at 49 k-points) on 16 vCPUs (AMD EPYC), summing to 65 s.", "Our DFT code, HSE06 single point with band energies (60 atoms, 10 k-points, bands at 1 k-point): 3.5 min on 32 vCPUs (AMD EPYC).", "Our DFT code, r²SCAN single point with band energies (60 atoms, 24 k-points, bands at 4 k-points): 15 s on 16 vCPUs (AMD EPYC).", "Our DFT code, r²SCAN DFPT Γ-point phonons, permittivity and Born charges with their ground state (60 atoms, 12 k-points, further k-points of its own for the field's response): 4.1 min on 16 vCPUs (AMD EPYC).", "pydefect, finite-size charge corrections, 11 runs: 3 to 6 s each on 4 vCPUs, summing to 50 s.", "Its runs, timed or not, include those on the perfect crystal, and any on an element, but not those behind its hull of competing phases."]}}